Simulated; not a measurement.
{"formula": "CoSn2V3(PO4)6", "space_group": "P1", "property": "Bader charges", "method": {"name": "r²SCAN+U (U = 2.3 eV on Co and 1 eV on V), with Bader's analysis of the density", "program": "our DFT code", "known_error": "In our tests on over 100 crystals, our DFT code's and VASP's mean charges of an element differed by 0.01 e in the median, and by about 0.3 e at most, in perchlorates, where our DFT code's match a calculation with all the electrons."}, "notes": ["Sites are numbered by element in the order of the structure's list, and are given only where an element's atoms differ by 0.05 e or more.", "A Bader charge is not an oxidation state: in a salt it's usually smaller, and in an alloy it also counts how the atoms share the space.", "Our own script averages the atoms' charges, and gives any maximum of the density on a bond between two like atoms of a non-metal or metalloid to those atoms.", "The values leave out spin–orbit coupling.", "The remaining notes are on the crystal's structure and ground state.", "In our tests on oxides, the gap in r²SCAN with a U missed measured ones by 0.5 eV on average, and was about as often too wide as too narrow.", "r²SCAN+U can choose the wrong magnetic order, or give one to a crystal that really has none.", "With a U, an order of the d orbitals can distort a crystal far more than it really does."], "caution": "The crystal's structure or ground state is in some doubt; see the notes after the results.", "values": {"mean_charges_e": {"Co": 1.51, "Sn": 1.55, "V": 2.34, "P": 3.89, "O": -1.46}, "charges_of_unlike_sites_e": {"V1": 2.35, "V2": 2.36, "V3": 2.3, "O1": -1.39, "O2": -1.44, "O3": -1.48, "O4": -1.51, "O5": -1.52, "O6": -1.35, "O7": -1.5, "O8": -1.44, "O9": -1.46, "O10": -1.45, "O11": -1.46, "O12": -1.47, "O13": -1.49, "O14": -1.45, "O15": -1.49, "O16": -1.31, "O17": -1.48, "O18": -1.38, "O19": -1.48, "O20": -1.51, "O21": -1.51, "O22": -1.51, "O23": -1.42, "O24": -1.49}, "mean_basin_volumes_Å3": {"Co": 9.3, "Sn": 23.3, "V": 6.9, "P": 2.8, "O": 15.1}}, "structure": {"cell": {"a": 8.246, "b": 8.283, "c": 9.04, "alpha": 117, "beta": 90.33, "gamma": 119.73}, "sites": [["Co", "1a", 0, 0, 0], ["Sn", "1a", 0.1412, 0.2705, 0.3983], ["Sn", "1a", 0.6866, 0.3466, 0.017], ["V", "1a", 0.3063, 0.6125, 0.9123], ["V", "1a", 0.5209, 0.0242, 0.5324], ["V", "1a", 0.8117, 0.6165, 0.4338], ["P", "1a", 0.1277, 0.8078, 0.2226], ["P", "1a", 0.2069, 0.8262, 0.726], ["P", "1a", 0.4183, 0.5381, 0.2197], ["P", "1a", 0.6219, 0.5221, 0.7227], ["P", "1a", 0.6921, 0.1009, 0.2219], ["P", "1a", 0.9153, 0.1065, 0.7224], ["O", "1a", 0.0308, 0.6697, 0.5561], ["O", "1a", 0.1178, 0.3034, 0.7623], ["O", "1a", 0.1355, 0.6399, 0.0611], ["O", "1a", 0.143, 0.99, 0.2029], ["O", "1a", 0.1982, 0.0056, 0.8692], ["O", "1a", 0.201, 0.6701, 0.7813], ["O", "1a", 0.2162, 0.3502, 0.1983], ["O", "1a", 0.2809, 0.9123, 0.3889], ["O", "1a", 0.3944, 0.9156, 0.6771], ["O", "1a", 0.4154, 0.5597, 0.0601], ["O", "1a", 0.4784, 0.5875, 0.7698], ["O", "1a", 0.484, 0.7452, 0.3899], ["O", "1a", 0.5125, 0.9284, 0.0641], ["O", "1a", 0.5303, 0.287, 0.6761], ["O", "1a", 0.5704, 0.4825, 0.2332], ["O", "1a", 0.6482, 0.5219, 0.5463], ["O", "1a", 0.6549, 0.1302, 0.3926], ["O", "1a", 0.7606, 0.141, 0.6686], ["O", "1a", 0.7671, 0.3252, 0.2395], ["O", "1a", 0.8167, 0.6718, 0.8597], ["O", "1a", 0.8586, 0.0628, 0.2005], ["O", "1a", 0.8773, 0.0756, 0.8732], ["O", "1a", 0.8893, 0.9073, 0.5578], ["O", "1a", 0.9253, 0.6794, 0.2472]], "relaxed_in": "r²SCAN+U (U = 2.3 eV on Co and 1 eV on V)", "starting_structure": "a calculated one from the Alexandria database"}, "ground_state": {"method": "r²SCAN+U", "program": "our DFT code", "energy_above_hull_meV_per_atom": 76, "magnetic_order": "ferromagnetic", "kind_of_order_is_decided_in_this_method": false}, "notes_on_the_results": {"notes": ["The remaining notes are on the crystal's structure and ground state.", "The crystal's relaxation began in space group R3 with 36 atoms in the primitive cell, and didn't keep that symmetry.", "The magnetic order is undecided, since the lowest states are too close to rank with confidence."]}, "run_times": {"this_property": ["Our DFT code, r²SCAN+U single point with Bader charges (36 atoms, 80 k-points, spin-polarised): 4.3 min on 16 vCPUs (AMD EPYC)."]}}